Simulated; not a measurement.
{"formula": "SrLaCuTe2Se", "space_group": "Cmcm", "property": "infrared spectrum", "method": {"name": "r²SCAN+rVV10, from the harmonic vibrations at Γ and the Born charges, with the response to a field in r²SCAN", "program": "dft", "known_error": "In our tests of r²SCAN on 200 measured infrared and Raman lines of 41 crystals, half of the frequencies were within 1.6% and nine in ten within 7%, soft ones worst, but no intensity was compared with a measurement."}, "notes": ["By symmetry, the optical modes are 5Ag + 4B1g + B2g + 5B3g, seen in Raman spectra alone; 6B1u + 6B2u + 4B3u, seen in infrared spectra alone; and 2Au, seen in neither.", "Only a few kinds of bond are examined in naming a mode's motion, so it may also stretch others.", "The lines are at their harmonic, transverse frequencies. Stability away from Γ wasn't calculated. Intensities are areas, averaged over directions and for a mole of the formula as it's written. A relative one has the largest as 100, and is null where symmetry forbids the line. Brackets give the direction of the field that is absorbed. Only the main shares of the kinetic energy are given.", "The values leave out spin–orbit coupling.", "The remaining notes are on the crystal's structure and ground state.", "r²SCAN+rVV10 puts Cu's and Ag's filled d levels too high, so such a compound's gap is typically 0.6 to 1.1 eV too narrow, and can close.", "With spin–orbit coupling a gap in r²SCAN+rVV10 is usually too narrow, so it needn't be nearer the real one than the gap without."], "structure": {"cell": {"a": 4.362, "b": 14.297, "c": 11.221}, "sites": [["Sr", "4c", 0, 0.2703, 0.25], ["La", "4a", 0, 0, 0], ["Cu", "4c", 0, 0.5283, 0.25], ["Te", "8f", 0, 0.3499, 0.5748], ["Se", "4c", 0, 0.9298, 0.25]], "relaxed_in": "r²SCAN+rVV10", "starting_structure": "a calculated one from the Open Quantum Materials Database"}, "values": {"infrared_active_lines": 16, "strongest_line_cm-1": 129, "its_intensity_km_per_mol": 383, "total_intensity_km_per_mol": 1132, "highest_polar_longitudinal_frequency_cm-1": 200, "lines": [{"frequency_cm-1": 45, "symmetry": "B1u (∥ c)", "relative_intensity": 1, "raman_active": false, "kinetic_energy": "Te 39%, La 34%, Sr 17%"}, {"frequency_cm-1": 49, "symmetry": "Au", "relative_intensity": null, "raman_active": false, "kinetic_energy": "Te 58%, La 42%"}, {"frequency_cm-1": 51, "symmetry": "B1g", "relative_intensity": null, "raman_active": true, "kinetic_energy": "Cu 88%"}, {"frequency_cm-1": 53, "symmetry": "B3u (∥ a)", "relative_intensity": 0, "raman_active": false, "kinetic_energy": "Cu 85%", "motion": "stretches Cu–Se"}, {"frequency_cm-1": 61, "symmetry": "B3g", "relative_intensity": null, "raman_active": true, "kinetic_energy": "Te 55%, Sr 34%"}, {"frequency_cm-1": 66, "symmetry": "Ag", "relative_intensity": null, "raman_active": true, "kinetic_energy": "Cu 36%, Te 29%, Se 18%"}, {"frequency_cm-1": 71, "symmetry": "B1g", "relative_intensity": null, "raman_active": true, "kinetic_energy": "Sr 50%, Te 23%, Se 18%"}, {"frequency_cm-1": 72, "symmetry": "B2u (∥ b)", "relative_intensity": 7, "raman_active": false, "kinetic_energy": "Te 52%, Cu 27%"}, {"frequency_cm-1": 74, "symmetry": "B1u (∥ c)", "relative_intensity": 9, "raman_active": false, "kinetic_energy": "Te 39%, La 35%, Cu 15%"}, {"frequency_cm-1": 82, "symmetry": "B3g", "relative_intensity": null, "raman_active": true, "kinetic_energy": "Sr 39%, Cu 32%, Te 29%"}, {"frequency_cm-1": 87, "symmetry": "B1u (∥ c)", "relative_intensity": 14, "raman_active": false, "kinetic_energy": "Sr 66%, La 17%, Te 16%"}, {"frequency_cm-1": 90, "symmetry": "Ag", "relative_intensity": null, "raman_active": true, "kinetic_energy": "Sr 57%, Te 33%"}, {"frequency_cm-1": 91, "symmetry": "B3u (∥ a)", "relative_intensity": 0, "raman_active": false, "kinetic_energy": "Sr 50%, La 26%, Se 18%"}, {"frequency_cm-1": 100, "symmetry": "B2g", "relative_intensity": null, "raman_active": true, "kinetic_energy": "Te 100%"}, {"frequency_cm-1": 101, "symmetry": "B2u (∥ b)", "relative_intensity": 10, "raman_active": false, "kinetic_energy": "Sr 39%, Te 24%, La 23%"}, {"frequency_cm-1": 107, "symmetry": "B1g", "relative_intensity": null, "raman_active": true, "kinetic_energy": "Te 61%, Se 37%"}, {"frequency_cm-1": 114, "symmetry": "B3u (∥ a)", "relative_intensity": 0, "raman_active": false, "kinetic_energy": "Se 54%, Te 19%"}, {"frequency_cm-1": 118, "symmetry": "B2u (∥ b)", "relative_intensity": 14, "raman_active": false, "kinetic_energy": "La 42%, Sr 24%, Cu 21%"}, {"frequency_cm-1": 119, "symmetry": "Au", "relative_intensity": null, "raman_active": false, "kinetic_energy": "La 58%, Te 42%"}, {"frequency_cm-1": 121, "symmetry": "B3g", "relative_intensity": null, "raman_active": true, "kinetic_energy": "Te 65%, Sr 24%"}, {"frequency_cm-1": 122, "symmetry": "B1g", "relative_intensity": null, "raman_active": true, "kinetic_energy": "Sr 45%, Se 38%, Te 15%"}, {"frequency_cm-1": 127, "symmetry": "Ag", "relative_intensity": null, "raman_active": true, "kinetic_energy": "Te 82%, Sr 16%"}, {"frequency_cm-1": 129, "symmetry": "B3u (∥ a)", "relative_intensity": 100, "raman_active": false, "kinetic_energy": "La 32%, Te 28%, Sr 25%"}, {"frequency_cm-1": 131, "symmetry": "B1u (∥ c)", "relative_intensity": 25, "raman_active": false, "kinetic_energy": "Cu 49%, Te 29%, La 20%", "motion": "stretches Cu–Te"}, {"frequency_cm-1": 138, "symmetry": "B2u (∥ b)", "relative_intensity": 23, "raman_active": false, "kinetic_energy": "Se 45%, Te 29%"}, {"frequency_cm-1": 140, "symmetry": "Ag", "relative_intensity": null, "raman_active": true, "kinetic_energy": "Se 76%, Cu 16%"}, {"frequency_cm-1": 149, "symmetry": "B3g", "relative_intensity": null, "raman_active": true, "kinetic_energy": "Cu 51%, Te 49%", "motion": "stretches Cu–Te"}, {"frequency_cm-1": 150, "symmetry": "Ag", "relative_intensity": null, "raman_active": true, "kinetic_energy": "Te 56%, Cu 38%", "motion": "stretches Cu–Te"}, {"frequency_cm-1": 153, "symmetry": "B1u (∥ c)", "relative_intensity": 9, "raman_active": false, "kinetic_energy": "La 42%, Te 35%, Cu 22%"}, {"frequency_cm-1": 160, "symmetry": "B2u (∥ b)", "relative_intensity": 21, "raman_active": false, "kinetic_energy": "La 37%, Cu 31%, Te 20%"}, {"frequency_cm-1": 162, "symmetry": "B2u (∥ b)", "relative_intensity": 6, "raman_active": false, "kinetic_energy": "La 59%, Te 28%"}, {"frequency_cm-1": 170, "symmetry": "B1u (∥ c)", "relative_intensity": 54, "raman_active": false, "kinetic_energy": "Se 69%, La 30%"}, {"frequency_cm-1": 177, "symmetry": "B3g", "relative_intensity": null, "raman_active": true, "kinetic_energy": "Se 94%"}]}, "ground_state": {"method": "r²SCAN+rVV10", "program": "dft", "energy_above_hull_meV_per_atom": 51, "magnetic_order": "none"}, "notes_on_the_results": {"notes": ["The Born charges, as means over directions and each element's atoms, are 2.82 for Sr, 3.87 for La, 0.54 for Cu, −2.31 for Te and −2.61 for Se. A line's dipole needn't follow from the mean Born charges, since their principal values run from 2.56 to 4.71 for La, from −2.64 to −1.68 for Te and from −3.36 to −2.11 for Se."]}, "run_times": {"this_property": ["r²SCAN+rVV10 finite-difference Γ-point phonons with their ground state (12 atoms, 80 k-points): 77 s on 16 vCPUs (AMD EPYC).", "r²SCAN DFPT permittivity and Born charges with their ground state (12 atoms, 80 k-points, further k-points of its own for the field's response): 2.3 min on 16 vCPUs (Intel Xeon).", "Together these used 57 vCPU-minutes."]}}